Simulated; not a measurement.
{"formula": "Yb(NH2)2", "space_group": "I4_1/amd", "property": "lattice thermal conductivity", "of": {"temperature_K": 600}, "method": {"name": "the phonons' Boltzmann equation by relaxation times, with three-phonon and isotope scattering but none by electrons or spins, and wave-like tunnelling between branches, on forces from r²SCAN", "program": "The DFT code and phono3py 4.13, with our own scripts for the force constants", "known_error": "In our tests near 300 K, some in PBEsol, crystals that were too anharmonic for this method or had imaginary modes came out at 0.3 to 4 times the measured value."}, "notes": ["Hydrogen's zero-point motion is large, and its effect on the force constants is left out.", "The supercells' electrons are smeared by 0.2 eV, which weakens any anomaly that comes from the Fermi surface.", "Wavevectors q are in the reciprocal axes of the conventional cell.", "The values leave out spin–orbit coupling.", "The remaining notes are on the crystal's structure and ground state.", "r²SCAN binds trivalent Yb too weakly, by about 0.6 eV for each Yb atom beyond its usual error, and divalent YbCl₂ by 0.4, in our tests against measurement."], "caution": "Some of these results are doubtful; see the notes after them.", "values": {"conductivity_W_per_m_K": null}, "structure": {"origin_choice": 2, "cell": {"a": 5.083, "c": 10.605}, "sites": [["Yb", "4a", 0, 0.75, 0.125], ["N", "8e", 0, 0.25, 0.1059], ["H", "16h", 0, 0.0908, 0.5845]], "relaxed_in": "r²SCAN", "starting_structure": "a measured one from the Crystallography Open Database"}, "ground_state": {"method": "r²SCAN", "program": "dft", "energy_above_hull_meV_per_atom": 15, "magnetic_order": "ferromagnetic", "kind_of_order_is_decided_in_this_method": false}, "notes_on_the_results": {"notes": ["The conductivity isn't settled, since the fitted force constants give imaginary phonons, among them one of 65i cm⁻¹ at q = (1/2, 1/2, 0) (in the Brillouin zone of I4_1/amd), moving the atoms mostly perpendicular to c, with 55% of its kinetic energy on N and 44% on H. That may be the fit's error or a real instability.", "With the imaginary modes simply left out, phono3py gives 2.6 W/(m K) at 600 K, as a mean over directions, with principal values from 1.7 to 3.0. That is by relaxation times and tunnelling, and without four-phonon scattering. It may be far off, and counts as no value. In our test in DFT, five real crystals with modes of up to 110i cm⁻¹ came out at 0.3 to 1.9 times their measured conductivities.", "The forces are those of the ferromagnetic state that was calculated, at 0 K. Heat that the spins carry is left out, and so is their scattering of phonons. That scattering would lower the lattice's part, above all where the spins are disordered. In r²SCAN the crystal has no gap, or one of under 0.1 eV. Heat that electrons carry, which is most of a good metal's, is left out, and so is their scattering of phonons. In our test, InAs, InSb and black phosphorus, whose calculated gaps are under 0.1 eV, came within 13% of their measured conductivities. Cu, TiC and θ-TaN came within 15% of the lattice's part in published calculations that have that scattering, but W was 4 times as high. Al was about 2 to 3.5 times as high as published even without it. TiN, HfN, TaC and NbC, which were checked for their high values, were 4 to 9 times as high as published lattice parts.", "Its stability wasn't tested further by a spectrum from frozen waves.", "The remaining notes are on the crystal's structure and ground state.", "The magnetic order is undecided, since no order with opposed spins was tried. DFT often gives a metal weak moments that the real one lacks, so this one's may not be real.", "r²SCAN puts ytterbium's filled 4f states too high, which often closes a gap, and then makes its magnetic order unreliable. In that functional the crystal's electrons nearly fill whole bands, so the real one may well be a semiconductor.", "Spin–orbit coupling takes the ground state's density of states at the Fermi level from 0.40 to 0.63 per eV per atom. So large a change may come from a sharp peak, and is then unreliable.", "Its moment on Yb probably comes from its 4f states lying too high, since divalent Yb has none."]}, "run_times": {"this_property": ["Drawing of randomly displaced supercells: 1 s on 4 vCPUs (AMD EPYC).", "r²SCAN single point, 76 runs (spin-polarised): from 23 s (42 atoms, 48 k-points) to 2.5 min (70 atoms, 72 k-points) on 16 vCPUs, summing to 67 min.", "phono3py, harmonic phonons, after a fit of force constants to given forces (14 atoms, 486 q-points): 29 s on 16 vCPUs (AMD EPYC).", "phono3py, phonon Boltzmann transport by relaxation times with three-phonon scattering, after a fit of force constants to given forces (14 atoms, 486 q-points): 80 s on 16 vCPUs (AMD EPYC).", "Together these used 18 vCPU-hours."]}}